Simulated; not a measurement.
{"material": "Pd(001) on Ta-ended Ta₂N(10−11) (ε-Fe₂N structure)", "family": "metal films on ceramics with which they would react", "design": {"metal": "Pd(001)", "substrate": "Ta2N(10-11):Ta"}, "interface": "Pd(001) on Ta-ended Ta₂N(10−11) (ε-Fe₂N structure)", "metal_structure": "fcc", "model": "A clean film on a clean face, at 0 K. It is strained to a common cell with at least six of its atoms to a layer, and never to a smaller one or a multiple of that, even where the two lattices match, so it usually meets the face at many different sites. The work of adhesion is the work to part them, or twice the metal's surface energy if that is less. The contact angle follows from it by the Young–Dupré equation.", "method": "r²SCAN+rVV10 with PAW at 450 eV, in the DFT code. The learned potential PET-MAD searched for the face's reconstruction and the film's placing, and DFT relaxed the lowest that it found, with the ceramic's lower half held and the film's outer layers rigid. There is no dipole correction. Each material's crystal and surface energy, and an insulator's band edges, were calculated once beforehand, and aren't among this design's timed runs.", "check_against_measurements": {"summary": "This method failed its check. On 45 pairs that would react, changes in the work of adhesion were 1.3 J/m² from those of liquid drops, mostly read at second hand, where 0.45 was allowed and predicting none gives 0.94. Under half of the large changes had the right sign. The drops' works were divided by 0.78, for temperature. A real drop lies on the products of its reaction, while this film lies on the unreacted crystal. The angle was not scored, and the height and any barrier are unchecked.", "properties": {}}, "known_limit": "The work to part is the strained film's, while the metal's surface energy is the unstrained one. The contact angle, the cap on the work of adhesion and any interface energy therefore mix the two, and may be biased where the strain changes the film's area by over 5%, as it does in this cell. The size of that bias wasn't calculated.", "warnings": ["This face's ending names its highest atoms, or an ionic crystal's highest cation, which needn't make up its whole outer plane."], "caution": "Some of these results are doubtful; see the notes after them.", "work_of_adhesion_J_per_m2": 4.2, "work_to_part_J_per_m2": 5.32, "work_to_part_before_sides_relax_J_per_m2": 6.16, "work_to_part_by_PET_MAD_J_per_m2": 4.58, "given_back_as_sides_relax_J_per_m2": {"film": 0.58, "ceramic": 0.27}, "contact_angle_degrees": 0, "metal_surface_energy_J_per_m2": 2.1, "ceramic_surface_energy_mean_of_both_faces_J_per_m2": 3.28, "first_layer_above_highest_ceramic_atom_angstrom": 1.34, "first_layer_to_nearest_ceramic_atom": {"Pd–Ta": {"least_angstrom": 2.46, "mean_angstrom": 2.55, "film_atoms": 10, "film_atoms_near_the_least": 10, "near_means_within_angstrom": 0.35}, "Pd–N": {"least_angstrom": 2.64, "mean_angstrom": 3.52, "film_atoms": 10, "film_atoms_near_the_least": 1, "near_means_within_angstrom": 0.35}}, "in_the_top_angstrom_of_a_cell_of_the_bare_face": "3 Ta", "area_angstrom2": 70.9, "film_principal_strains": [-0.0237, -0.0408], "angle_as_laid_between_film_shortest_in_plane_bond_and_face_shortest_repeat_degrees": 0.0, "k_mesh": [5, 2, 1], "crystals": ["Ta₂N is indexed in P-31m, with a = 5.279 Å, c = 4.921 Å, as DFT relaxed it. It started from the Materials Project's entry mp-1079438, which PET-MAD relaxed first."], "structure_relaxed_by_PET_MAD": {"cell_angstrom": [[1.931, -4.913, 0.0], [12.503, 4.913, 0.0], [0.0, 0.0, 27.961]], "elements": ["Ta", "Ta", "Ta", "Ta", "Ta", "Ta", "N", "N", "Ta", "Ta", "N", "N", "Ta", "Ta", "N", "N", "Ta", "Ta", "Ta", "Ta", "Ta", "Ta", "Ta", "Ta", "N", "N", "Ta", "Ta", "N", "N", "Ta", "Ta", "N", "N", "Ta", "Ta", "Ta", "Ta", "Ta", "Ta", "Ta", "Ta", "N", "N", "Ta", "Ta", "N", "N", "Ta", "Ta", "N", "N", "Ta", "Ta", "Pd", "Pd", "Pd", "Pd", "Pd", "Pd", "Pd", "Pd", "Pd", "Pd", "Pd", "Pd", "Pd", "Pd", "Pd", "Pd", "Pd", "Pd", "Pd", "Pd", "Pd", "Pd", "Pd", "Pd", "Pd", "Pd", "Pd", "Pd", "Pd", "Pd", "Pd", "Pd", "Pd", "Pd", "Pd", "Pd", "Pd", "Pd", "Pd", "Pd"], "positions_angstrom": [[12.635, 3.145, 14.759], [6.905, -1.656, 14.594], [9.702, 2.824, 14.149], [4.226, -2.252, 14.089], [7.352, 1.111, 13.946], [2.022, -3.995, 13.709], [9.367, 0.948, 13.291], [2.169, 0.801, 13.253], [11.482, 0.813, 13.087], [4.301, 0.722, 13.107], [13.02, 2.249, 12.86], [5.788, 2.244, 12.913], [9.107, -1.023, 12.619], [1.941, -1.106, 12.537], [11.278, -1.162, 12.252], [4.066, -1.231, 12.214], [11.536, 3.591, 12.002], [6.214, -1.364, 11.936], [9.134, 1.792, 11.364], [3.884, -3.183, 11.34], [13.483, 1.508, 10.903], [6.281, 1.511, 10.95], [11.119, -0.334, 10.276], [3.904, -0.356, 10.253], [11.331, 4.453, 9.996], [6.046, -0.46, 9.996], [8.183, -0.565, 9.728], [0.966, -0.565, 9.728], [9.654, 0.958, 9.438], [2.437, 0.958, 9.438], [11.115, 2.492, 9.107], [5.829, -2.422, 9.107], [13.24, 2.412, 8.883], [7.955, -2.501, 8.883], [8.162, 2.275, 8.646], [2.876, -2.638, 8.646], [13.099, 0.456, 8.083], [5.882, 0.456, 8.083], [9.98, 0.173, 7.452], [2.764, 0.173, 7.452], [13.033, 3.26, 6.89], [7.748, -1.654, 6.89], [9.882, -1.759, 6.614], [2.665, -1.759, 6.614], [10.087, 3.144, 6.505], [4.801, -1.769, 6.505], [13.572, -0.297, 6.042], [6.356, -0.297, 6.042], [7.845, 1.229, 5.957], [2.559, -3.684, 5.957], [9.898, 1.328, 5.5], [4.612, -3.585, 5.5], [11.942, 1.009, 5.64], [4.726, 1.009, 5.64], [20.548, 2.134, 16.513], [17.691, 1.814, 16.344], [15.302, 0.296, 16.254], [12.733, -0.934, 16.326], [22.128, 4.109, 15.432], [21.595, -0.214, 16.62], [19.119, -0.276, 15.702], [16.82, -1.976, 16.026], [13.403, -3.625, 15.983], [23.299, 1.79, 16.317], [22.157, 1.499, 18.64], [19.604, 0.497, 18.432], [17.124, -0.34, 18.287], [14.713, -1.506, 18.282], [12.2, -2.436, 18.506], [21.321, 3.975, 18.461], [18.714, 2.998, 18.512], [16.103, 2.106, 18.451], [13.686, 0.961, 18.364], [11.209, 0.034, 18.393], [20.436, 2.254, 20.515], [17.935, 1.271, 20.515], [15.434, 0.288, 20.515], [12.934, -0.694, 20.515], [22.936, 3.236, 20.515], [21.401, -0.203, 20.515], [18.9, -1.186, 20.515], [16.4, -2.168, 20.515], [13.899, -3.151, 20.515], [23.901, 0.78, 20.515], [22.168, 1.517, 22.461], [19.668, 0.534, 22.461], [17.167, -0.448, 22.461], [14.667, -1.431, 22.461], [12.166, -2.414, 22.461], [21.203, 3.973, 22.461], [18.703, 2.991, 22.461], [16.202, 2.008, 22.461], [13.702, 1.026, 22.461], [11.201, 0.043, 22.461]]}, "structure_relaxed_by_DFT": {"cell_angstrom": [[1.931, -4.913, 0.0], [12.503, 4.913, 0.0], [0.0, 0.0, 27.961]], "elements": ["Ta", "Ta", "Ta", "Ta", "Ta", "Ta", "N", "N", "Ta", "Ta", "N", "N", "Ta", "Ta", "N", "N", "Ta", "Ta", "Ta", "Ta", "Ta", "Ta", "Ta", "Ta", "N", "N", "Ta", "Ta", "N", "N", "Ta", "Ta", "N", "N", "Ta", "Ta", "Ta", "Ta", "Ta", "Ta", "Ta", "Ta", "N", "N", "Ta", "Ta", "N", "N", "Ta", "Ta", "N", "N", "Ta", "Ta", "Pd", "Pd", "Pd", "Pd", "Pd", "Pd", "Pd", "Pd", "Pd", "Pd", "Pd", "Pd", "Pd", "Pd", "Pd", "Pd", "Pd", "Pd", "Pd", "Pd", "Pd", "Pd", "Pd", "Pd", "Pd", "Pd", "Pd", "Pd", "Pd", "Pd", "Pd", "Pd", "Pd", "Pd", "Pd", "Pd", "Pd", "Pd", "Pd", "Pd"], "positions_angstrom": [[12.655, 3.196, 14.747], [6.927, -1.674, 14.579], [9.714, 2.824, 14.116], [4.222, -2.219, 14.058], [7.377, 1.086, 13.883], [2.038, -3.945, 13.702], [9.371, 0.928, 13.265], [2.16, 0.817, 13.232], [11.495, 0.776, 13.101], [4.29, 0.737, 13.065], [13.015, 2.248, 12.857], [5.778, 2.242, 12.896], [9.142, -1.061, 12.563], [1.934, -1.092, 12.46], [11.284, -1.179, 12.217], [4.068, -1.21, 12.192], [11.536, 3.579, 11.95], [6.222, -1.329, 11.908], [9.166, 1.769, 11.351], [3.903, -3.172, 11.322], [13.481, 1.504, 10.891], [6.28, 1.52, 10.92], [11.113, -0.347, 10.25], [3.897, -0.361, 10.224], [11.331, 4.453, 9.996], [6.046, -0.46, 9.996], [8.183, -0.565, 9.728], [0.966, -0.565, 9.728], [9.654, 0.958, 9.438], [2.437, 0.958, 9.438], [11.115, 2.492, 9.107], [5.829, -2.422, 9.107], [13.24, 2.412, 8.883], [7.955, -2.501, 8.883], [8.162, 2.275, 8.646], [2.876, -2.638, 8.646], [13.099, 0.456, 8.083], [5.882, 0.456, 8.083], [9.98, 0.173, 7.452], [2.764, 0.173, 7.452], [13.033, 3.26, 6.89], [7.748, -1.654, 6.89], [9.882, -1.759, 6.614], [2.665, -1.759, 6.614], [10.087, 3.144, 6.505], [4.801, -1.769, 6.505], [13.572, -0.297, 6.042], [6.356, -0.297, 6.042], [7.845, 1.229, 5.957], [2.559, -3.684, 5.957], [9.898, 1.328, 5.5], [4.612, -3.585, 5.5], [11.942, 1.009, 5.64], [4.726, 1.009, 5.64], [20.581, 2.175, 16.474], [17.702, 1.847, 16.278], [15.324, 0.384, 16.192], [12.679, -0.817, 16.205], [22.172, 4.227, 15.338], [21.626, -0.177, 16.535], [19.155, -0.216, 15.607], [16.826, -1.905, 15.969], [13.397, -3.481, 15.989], [23.26, 1.889, 16.248], [22.191, 1.511, 18.578], [19.619, 0.515, 18.348], [17.136, -0.331, 18.229], [14.717, -1.528, 18.099], [12.204, -2.377, 18.412], [21.365, 3.992, 18.375], [18.742, 3.025, 18.435], [16.146, 2.129, 18.372], [13.733, 0.973, 18.311], [11.235, 0.091, 18.334], [20.463, 2.274, 20.422], [17.963, 1.291, 20.422], [15.462, 0.308, 20.422], [12.962, -0.674, 20.422], [22.964, 3.256, 20.422], [21.428, -0.183, 20.422], [18.928, -1.166, 20.422], [16.428, -2.148, 20.422], [13.927, -3.131, 20.422], [23.929, 0.8, 20.422], [22.196, 1.536, 22.368], [19.696, 0.554, 22.368], [17.195, -0.429, 22.368], [14.694, -1.411, 22.368], [12.194, -2.394, 22.368], [21.231, 3.993, 22.368], [18.73, 3.01, 22.368], [16.23, 2.028, 22.368], [13.729, 1.045, 22.368], [11.229, 0.062, 22.368]]}, "work_of_adhesion_is_capped": "The calculated work to part is larger than the metal's own work of cohesion, so the work of adhesion is the latter. The work to part is the interface's, and a margin of under about 0.1 J/m² doesn't settle which would break first.", "notes_on_the_results": {"warnings": ["The first layer's atoms have moved sideways against one another by 0.6 Å in rms, so that layer has turned or rearranged under the rest of the film, and the results are for that structure. In PET-MAD this placing takes 4.58 J/m² to part, against a median of 4.58 for all 16.", "The ceramic's top, from which the height is taken, is at its highest Ta, and 0.20 Å above the bare face's. Of the atoms in its outer 1 Å, 3 of 6 Ta have risen by 0.16 to 0.34 Å. The rest have kept their heights within 0.1 Å.", "By PET-MAD's energies of known phases, these two would react, by 0.24 eV an atom. This is their contact before any new phase has grown."]}, "run_times": ["search of a film's placings with PET-MAD (94 atoms): 93 s on 16 vCPUs (AMD EPYC).", "r²SCAN+rVV10 relaxation of a slab, 5 runs (40 to 94 atoms): 37 to 954 s each on 16 vCPUs (Intel Xeon)."]}